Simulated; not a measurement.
{"formula": "InAlP2", "space_group": "P-4m2", "property": "point defect", "of": {"defect": "Sn on In's site"}, "method": {"name": "r²SCAN supercell at one k-point, searched from several starting structures in PBEsol, corrected for its size, and set against HSE06's band edges, with the energies of the states that are stable or nearly so from a larger supercell of 96 atoms", "program": "VASP 6.6.1, with our DFT code for the band edges and the permittivity, and pydefect 0.10.1 for the correction", "known_error": "Twenty donors' levels were 0.15 eV from measured ones on average, but the seven deeper than 0.1 eV were 0.4 off and the worst 1.4; formation energies were 0.5 eV off for Schottky and Frenkel pairs, nearly all in halides, and a like calculation of neutral oxygen vacancies was 0.8 eV off; those tests had no larger supercell."}, "notes": ["Charges from +1 to −1 were calculated, in a supercell of 48 atoms whose images lie 10.6 Å apart. There, at one mean-value k-point, away from Γ, VASP relaxed eleven defect structures with PBEsol, and then, with r²SCAN, the best at each charge that the defect held. A relaxation stops, often at its first step in the second functional, once it is predicted to gain under 4 meV more in the first or 8 meV in the second, and that gain is counted. One that runs out of steps may have up to 50 meV left. The size correction (after Kumagai and Oba) uses a static permittivity of 10.9.", "Only the nearest neighbours are listed, so longer bonds may be left out.", "The remaining notes are on the crystal's structure and ground state.", "The gap in r²SCAN is typically 20 to 30% too narrow, by our tests."], "caution": "Some of these results are doubtful; see the notes after them.", "values": {"host_band_gap_eV": 2.27, "stable_charges": [1, 0], "further_charges_may_be_stable": true, "transition_levels": [{"charges": "+1/0", "above_valence_band_eV": null, "below_conduction_band_eV": null}], "formation_energy_with_fermi_level_at_valence_band_top_eV": {"+1": -0.99, "0": null, "-1": 3.49}, "formation_energy_with_fermi_level_in_mid_gap_eV": 0.15, "growth_for_these_energies": {"favours_the_defect": "most", "chemical_potentials_from_elements_at_0_K_eV": {"Sn": 0.0, "In": -0.65}, "in_equilibrium_with": ["the phases into which the crystal would decompose, in its place", "solid AlP from the Materials Project", "solid SnP from our own calculations"]}, "unpaired_electrons": {"+1": 0, "0": 1}}, "structure": {"cell": {"a": 4.017, "c": 5.693}, "sites": [["In", "1a", 0, 0, 0], ["Al", "1c", 0.5, 0.5, 0.5], ["P", "2g", 0, 0.5, 0.2725]], "relaxed_in": "r²SCAN", "starting_structure": "a calculated one, made by putting other elements into a structure from the Materials Project or the Crystallography Open Database and relaxing it with the learned potential PET-OMat"}, "ground_state": {"method": "r²SCAN", "program": "our DFT code", "energy_above_hull_meV_per_atom": 14, "magnetic_order": "none"}, "notes_on_the_results": {"notes": ["Aligned by the mean electrostatic potential, HSE06's valence-band top lies 0.28 eV below r²SCAN's, and its conduction-band bottom 0.08 eV above r²SCAN's, whose gap is 1.92 eV with the supercell's settings. Unless it is said below, a deep level stays put while those edges move, so its depth changes by that edge's shift.", "With r²SCAN, VASP also relaxed the states that are stable or nearly so in a larger supercell, of 96 atoms whose images lie 13.9 Å apart, and corrected them likewise. That changed their energies by −0.02 eV at +1, −0.03 eV at 0 and −0.01 eV at 0 with the electron trapped. The results include those changes, while the structures, the relaxation that follows a capture and any other state's energy are the first cell's. Counting from the valence-band top, the first cell alone gave (+1/0) at 1.87 eV. Not all of that is settled.", "It isn't known whether the defect can turn negative.", "At a charge of +1, it has 4 P at 2.51 Å, where In had 4 P at 2.54 Å. At a charge of 0 the defect has the localised electron. 33% of its orbital is on one Sn, with 40% in all on four P nearby. The Sn's 4 bonds to P, of 2.51 Å, lengthen by 0.08 Å.", "At a charge of −1 it or the atoms near it can rearrange, but the best such structure that was found misses being stable by 0.32 eV where it comes nearest: it has 3 P at 2.56 to 2.62 Å, where In had 4 P at 2.54 Å (of which 1 P is now 3.12 Å away), and lies 0.9 Å off the site.", "These energies put the crystal 14 meV per atom above its competing phases of other formulas, which is within the functional's error, so it is taken as level with them, which narrows the chemical potentials' range or fixes them.", "The following capture's numbers are only for information, and aren't settled, since the energy of one of its two charges isn't. At a charge of 0 the defect can capture a hole from the valence-band top, which frees 1.88 eV. The atoms then move, by 1.6 amu^½ Å in mass-weighted distance, and give 0.22 eV to phonons, so the emission peaks at 1.66 eV. Of that relaxation, 0.06 eV is the correction for the cell's size, mostly for the ions' polarisation beyond it. The motion and its forces are only those within the cell. By the forces that set off that motion, the phonons' mean energy is 39 meV, and so the Huang–Rhys factor is 5.8. That makes the band 0.22 eV wide at half its height in the cold, and 0.28 eV at 300 K. The two states' parabolas cross 3.1 eV up, which is the classical barrier to capture without light. Any error in HSE06's gap passes into these energies.", "At a charge of 0 the electron is loosely trapped. In our tests such ones came out up to 1.1 eV deeper than in HSE06, so that charge's energy and levels aren't settled.", "These numbers aren't settled, and are only for information. With the Fermi level at the valence-band top, the formation energy came out at 0.89 eV at a charge of 0. A localised carrier's energy is from an orbital of the distorted cell without it, and moves with its band edge from r²SCAN to HSE06. Counted from the valence-band top, the runs put the level (+1/0) at 1.88 eV.", "With the Fermi level less than 0.99 eV above the valence-band top its energy is below zero, so it would form until it had pushed the Fermi level back.", "The remaining notes are on the crystal's structure and ground state.", "Another structure of this formula, one from Alexandria in space group I-42d, lies 14 meV per atom below the crystal."]}, "run_times": {"this_property": ["Our DFT code, r²SCAN single point (4 atoms, 96 k-points): 8 s on 4 vCPUs (Intel Xeon Platinum 8259CL).", "Our DFT code, HSE06 single point with band energies (4 atoms, 108 k-points, bands at 2 k-points): 9 s on 16 vCPUs (AMD EPYC).", "Our DFT code, r²SCAN single point with band energies (4 atoms, 245 k-points, bands at 4 k-points): 7 s on 4 vCPUs (AMD EPYC 7R43).", "Our DFT code, r²SCAN DFPT Γ-point phonons, permittivity and Born charges with their ground state (4 atoms, 150 k-points, 700-point k-mesh for the density and further k-points of its own for the field's response): 51 s on 4 vCPUs (Intel Xeon).", "pydefect, finite-size charge corrections, 17 runs: 2 s each on 4 vCPUs (AMD EPYC), summing to 34 s.", "Its runs, timed or not, include those on the perfect crystal, and any on an element, but not those behind its hull of competing phases."]}}